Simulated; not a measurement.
{"formula": "C6H4N2S2", "space_group": "P2_12_12_1", "property": "electric field gradients and quadrupole couplings", "method": {"name": "r²SCAN+rVV10", "program": "dft", "known_error": "In our tests on 74 crystals, 83 quadrupole couplings of various elements lay typically 10% from the measured ones, and within 25% four times in five, though small ones can be far off."}, "notes": ["The gradients are for atoms at rest. Vzz is the tensor's principal value of largest size. A coupling is the size of eQVzz/h, for the isotope's tabulated quadrupole moment Q (Stone, IAEA, INDC(NDS)-0833, 2021). A site's number counts its element's sites in the structure's order.", "Our tests had no ²H, and no ¹⁴N in a molecule. Where water or a CH₃, NH₃ or NH₄ group turns, a measured coupling is an average, and can be far smaller.", "The remaining notes are on the crystal's structure and ground state.", "In a crystal of molecules, the gap in r²SCAN+rVV10 was typically 35 to 45% narrower than by G₀W₀ in our tests."], "structure": {"cell": {"a": 5.718, "b": 5.946, "c": 19.714}, "sites": [["C", "4a", 0.0438, 0.0655, 0.0538], ["C", "4a", 0.0335, 0.7847, 0.6958], ["C", "4a", 0.1462, 0.1531, 0.5559], ["C", "4a", 0.2225, 0.7326, 0.1032], ["C", "4a", 0.2194, 0.4644, 0.642], ["C", "4a", 0.2391, 0.2539, 0.214], ["H", "4a", -0.0275, 0.2023, 0.5398], ["H", "4a", 0.0824, 0.4168, 0.7874], ["H", "4a", 0.0707, 0.7022, 0.4616], ["H", "4a", 0.14, 0.1513, 0.2492], ["N", "4a", 0.1358, 0.4352, 0.1841], ["N", "4a", 0.2524, 0.0328, 0.0284], ["S", "4a", 0.0416, 0.3691, 0.387], ["S", "4a", 0.0556, 0.0879, 0.8618]], "relaxed_in": "r²SCAN+rVV10", "starting_structure": "a measured one from the Crystallography Open Database"}, "values": {"sites": {"C1": {"Vzz_1e21_V_per_m2": -2.89, "asymmetry": 0.17}, "C2": {"Vzz_1e21_V_per_m2": -2.31, "asymmetry": 0.27}, "C3": {"Vzz_1e21_V_per_m2": -1.8, "asymmetry": 0.75}, "C4": {"Vzz_1e21_V_per_m2": -1.96, "asymmetry": 0.6}, "C5": {"Vzz_1e21_V_per_m2": -1.71, "asymmetry": 0.15}, "C6": {"Vzz_1e21_V_per_m2": -2.31, "asymmetry": 0.67}, "H1": {"Vzz_1e21_V_per_m2": 2.85, "asymmetry": 0.08, "isotope": "2H", "quadrupole_coupling_size_MHz": 0.197, "highest_NQR_line_MHz": 0.152}, "H2": {"Vzz_1e21_V_per_m2": 2.93, "asymmetry": 0.08, "isotope": "2H", "quadrupole_coupling_size_MHz": 0.203, "highest_NQR_line_MHz": 0.156}, "H3": {"Vzz_1e21_V_per_m2": 2.59, "asymmetry": 0.09, "isotope": "2H", "quadrupole_coupling_size_MHz": 0.179, "highest_NQR_line_MHz": 0.138}, "H4": {"Vzz_1e21_V_per_m2": 2.71, "asymmetry": 0.08, "isotope": "2H", "quadrupole_coupling_size_MHz": 0.187, "highest_NQR_line_MHz": 0.144}, "N1": {"Vzz_1e21_V_per_m2": -7.94, "asymmetry": 0.01, "Vzz_axis": "at 58° to its shortest bond (to C)", "isotope": "14N", "quadrupole_coupling_size_MHz": 3.93, "highest_NQR_line_MHz": 2.95}, "N2": {"Vzz_1e21_V_per_m2": -8.6, "asymmetry": 0.16, "Vzz_axis": "at 55° to its shortest bond (to C)", "isotope": "14N", "quadrupole_coupling_size_MHz": 4.25, "highest_NQR_line_MHz": 3.36}, "S1": {"Vzz_1e21_V_per_m2": 15.5, "asymmetry": 0.44, "isotope": "33S", "quadrupole_coupling_size_MHz": 26.0, "highest_NQR_line_MHz": 13.4}, "S2": {"Vzz_1e21_V_per_m2": 15.5, "asymmetry": 0.43, "isotope": "33S", "quadrupole_coupling_size_MHz": 25.9, "highest_NQR_line_MHz": 13.4}}}, "ground_state": {"method": "r²SCAN+rVV10", "program": "dft", "energy_above_hull_meV_per_atom": 266, "magnetic_order": "none"}, "notes_on_the_results": {"notes": ["By Löwdin's projections, N1's p orbital along the axis of Vzz holds 1.57 electrons, and the two across it 1.17 each on average; N2's p orbital along the axis of Vzz holds 1.58 electrons, and the two across it 1.15 each on average. These counts move charge from anions to cations, so they compare only between sites with like neighbours, and to about 0.03 electron. In our tests such counts followed large changes of a gradient, but not always those of about 10%.", "The remaining notes are on the crystal's structure and ground state.", "Its volume ends 7% smaller and its cell's c ends 6% shorter than in the measured structure from which it began. The calculation leaves out thermal and zero-point expansion."]}, "run_times": {"this_property": ["r²SCAN+rVV10 single point with electric field gradients (56 atoms, 80 k-points): 35 s on 16 vCPUs (Intel Xeon).", "r²SCAN+rVV10 single point (56 atoms, 80 k-points): 61 s on 16 vCPUs (Intel Xeon).", "Together these used 26 vCPU-minutes."]}}